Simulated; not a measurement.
{"title": "Ligand swap with a co-reactant, on α-cristobalite SiO₂(101) with 4.9 single silanols per nm²: first BiCl₃ binds at O–H and loses Cl as HCl; and in this step Sb(SiMe₃)₃ binds to the grafted group, whose Cl leaves with one SiMe₃", "sort": "ligand swap with a co-reactant", "process": "Steps of this sort occur in a co-reactant's half-cycle of atomic layer deposition. These molecules and this surface are one of many combinations that were calculated for comparison, and need not be a working process.", "equation": "O–BiCl₂* + Sb(SiMe₃)₃ → O–BiCl(Sb(SiMe₃)₂)* + SiMe₃Cl", "notation": "A star marks what is bound to the surface. The atoms before a grafted atom count the surface's hydrogens that its ligands have taken, and it may be bonded to more. SiMe₃ is trimethylsilyl.", "surface": "α-cristobalite SiO₂(101) with 4.9 single silanols per nm², carrying the product of O–H* + BiCl₃ → O–BiCl₂* + HCl. Its Bi atom is bonded to one O of the face's own", "molecules": ["BiCl₃, bismuth trichloride", "Sb(SiMe₃)₃, tris(trimethylsilyl)antimony"], "series": [{"series": "on α-cristobalite SiO₂(101) with 4.9 single silanols per nm²: first MCl₃ binds at O–H and loses Cl as HCl; and in this step Sb(SiMe₃)₃ binds to the grafted group, whose Cl leaves with one SiMe₃", "what_changes": "the central atom M", "here": "Bi"}, {"series": "on α-cristobalite SiO₂(101) with 4.9 single silanols per nm²: first BiCl₃ binds at O–H and loses Cl as HCl; and in this step a molecule binds to the grafted group, whose Cl leaves with one SiMe₃", "what_changes": "the molecule", "here": "Sb(SiMe₃)₃"}], "method": {"slab": "The slab was cut from the bulk crystal, with two sheets of tetrahedra. Its lowest layers are held at the bulk's places, and their cut bonds are capped with H. Its top was annealed with the learned potential PET-MAD-S 1.6, and r²SCAN+rVV10 then chose among several forms. The cell has r²SCAN+rVV10's own lattice constants. For this record DFT relaxed all but the 40 held atoms of the slab's 114 (BiSi₃₂H₁₅O₆₄Cl₂), in a periodic cell of 12.86 by 12.86 Å at 99° (1.63 nm²) that is 30 Å high.", "dft": "Plane-wave PAW DFT in our DFT code, with a cutoff of 540 eV (around which the plane waves fade out), the Γ point alone, Gaussian smearing of 0.01 eV and a dipole correction. Each gas is one molecule in a box, at the same cutoff. Structures were converged on r²SCAN+rVV10's own forces, to 0.03 eV/Å unless a doubt says otherwise, by our optimiser, in which a learned potential only chooses the next point. Each energy is then a single point with a search for lower electronic states, magnetic ones included. The values in HSE06-D3(BJ), rev-vdW-DF2, RPBE and ωB97M-V are such single points on r²SCAN+rVV10's structures, and not those methods' own minima or saddles. RPBE has no dispersion term, so can put a state that dispersion binds, as it does a large adsorbed molecule, far too high.", "search": "Paths were searched with the potential PET-MAD (PET-MAD-S 1.6, learned from r²SCAN without spin), with D3(BJ) added. From 2 choices of reacting atoms it relaxed 288 poses with the bonds half made, tried to climb from 43 of them to saddles, and drove the bonds from 20 other starts, and found 39 paths, repeats included. A second learned potential made 192 further searches for saddles and relaxed 200 poses of the adsorbed gas. The path that is given began as the second potential's proposal. 9 of the lowest paths were then tried in DFT. The record gives one that runs downhill from the gas if there is one, and otherwise the lowest, preferring those without side reactions. Each saddle has a negative curvature in DFT, and was followed down on both sides. A lower path, or another reaction altogether, may exist. Any barrier between the gas and the path's start wasn't searched for in DFT. For the adsorbed gas, DFT also began from a like step's form, with this step's elements put in and relaxed on a learned potential.", "zero_point_terms": "They are harmonic, from the vibrations of 20 atoms at and around the reacting bonds, with all the others held. Each is for r²SCAN+rVV10's own states, and needn't suit a method whose value is between others. None is given for a value whose free molecule isn't wholly among those atoms.", "warnings": "The optimiser's points go through the program's interface for dynamics, which can warn of a trajectory's energy whenever the search jumps to an unrelated structure. A real change of electronic state at a given structure shows against its single point, and is then listed as a doubt."}, "known_errors": ["This sort of step hasn't been checked against measurements. Where 17 of our saddles' energies from the gas were set against experiments, mostly for small molecules on silicon and metals, r²SCAN+rVV10 was off by 0.38 eV on average (70% of their mean size), and too low in 16. On the same structures the error was 0.30 eV (55%) in rev-vdW-DF2, 0.28 eV (51%) in RPBE.", "In 97 random steps of this kind, searched with one potential, a second search with twice the tries found a path more than 0.1 eV lower, or one with no barrier, in 16, where barriers averaged 0.9 eV. Three slower ones hadn't ended, and neither search can find a mechanism that wasn't among its routes.", "On our structures, mostly of non-metals, VASP's single points repeated 133 of r²SCAN+rVV10's barriers to 0.008 eV on average (1% of their mean size), and 159 reaction energies to 0.012 eV (1%). A finer k-mesh moved such values by under 0.01 eV on average (under 1%), and by 0.17 eV at most.", "Energies are electronic ones, extrapolated to no smearing, with no zero-point, thermal or entropy terms and no spin–orbit coupling. They hold for this slab and coverage, and the slab's size wasn't varied for this case."], "reacting_bonds": {"site_and_mechanism": "through a ring of four atoms", "bonds_to_form": ["Bi112–Sb115", "Si117–Cl113"], "bonds_to_break": ["Sb115–Si117"], "bonds_free_to_break_or_stay": ["Bi112–Cl113"]}, "outcome": "One saddle was found on the path.", "values": [{"quantity": "barrier", "definition": "The energy of the saddle less that of the adsorbed complex. The path itself starts 0.15 eV above the latter, and no barrier between those two was calculated.", "eV": {"r²SCAN+rVV10": 1.08, "HSE06-D3(BJ)": 1.08, "rev-vdW-DF2": 1.07, "RPBE": 1.09, "ωB97M-V": 1.0}, "agreement": "The slab's 4 methods with dispersion span 0.08 eV, or 7% of r²SCAN+rVV10's value.", "zero_point_term_to_add_eV": {"r²SCAN+rVV10": -0.01}}, {"quantity": "saddle's energy from the gas", "definition": "The energy of the saddle less that of the reactants apart. It's negative where the saddle lies below the gas's level.", "eV": {"r²SCAN+rVV10": -0.21, "HSE06-D3(BJ)": -0.46, "rev-vdW-DF2": -0.16, "RPBE": 1.22, "ωB97M-V": -0.23}, "agreement": "The slab's 4 methods with dispersion agree on the sign, and span 0.30 eV, or 143% of r²SCAN+rVV10's value. RPBE, without dispersion, has the opposite sign to r²SCAN+rVV10."}, {"quantity": "reverse barrier", "definition": "The energy of the saddle less that of the path's end.", "eV": {"r²SCAN+rVV10": 0.98, "HSE06-D3(BJ)": 0.98, "rev-vdW-DF2": 0.93, "RPBE": 1.19, "ωB97M-V": 1.06}, "agreement": "The slab's 4 methods with dispersion span 0.13 eV, or 13% of r²SCAN+rVV10's value.", "zero_point_term_to_add_eV": {"r²SCAN+rVV10": 0.0}}, {"quantity": "largest rise", "definition": "Each method's own largest rise from one state to a later one, between the reactants and the products, among the states that it calculated. In r²SCAN+rVV10 it's from the adsorbed complex to the saddle.", "eV": {"r²SCAN+rVV10": 1.08, "HSE06-D3(BJ)": 1.08, "rev-vdW-DF2": 1.07, "RPBE": 1.22, "ωB97M-V": 1.0}, "agreement": "The slab's 4 methods with dispersion span 0.08 eV, or 7% of r²SCAN+rVV10's value.", "zero_point_term_to_add_eV": {"r²SCAN+rVV10": -0.01}}, {"quantity": "adsorption energy", "definition": "The energy of the adsorbed complex less that of the reactants apart. It's negative where the gas binds, before it reacts. Only places near the reacting sites were searched.", "eV": {"r²SCAN+rVV10": -1.29, "HSE06-D3(BJ)": -1.54, "rev-vdW-DF2": -1.23, "RPBE": 0.13, "ωB97M-V": -1.24}, "agreement": "The slab's 4 methods with dispersion agree on the sign, and span 0.31 eV, or 24% of r²SCAN+rVV10's value. RPBE, without dispersion, has the opposite sign to r²SCAN+rVV10."}, {"quantity": "reaction energy", "definition": "The energy of the products apart less that of the reactants apart. It's negative where the step releases energy. The surface after was relaxed from this path's end, and may not be in its lowest form.", "eV": {"r²SCAN+rVV10": -0.97, "HSE06-D3(BJ)": -1.1, "rev-vdW-DF2": -0.86, "RPBE": -0.35, "ωB97M-V": -1.02}, "agreement": "The slab's 4 methods with dispersion agree on the sign, and span 0.24 eV, or 25% of r²SCAN+rVV10's value. RPBE, without dispersion, has the same sign as r²SCAN+rVV10."}, {"quantity": "reaction energy before anything leaves", "definition": "The energy of the path's end less that of the reactants apart.", "eV": {"r²SCAN+rVV10": -1.19, "HSE06-D3(BJ)": -1.43, "rev-vdW-DF2": -1.1, "RPBE": 0.03, "ωB97M-V": -1.29}, "agreement": "The slab's 4 methods with dispersion agree on the sign, and span 0.33 eV, or 28% of r²SCAN+rVV10's value."}, {"quantity": "desorption energy of what leaves", "definition": "The energy of the products apart less that of the path's end. It includes the surface's relaxation afterwards, and no barrier to it was searched for.", "eV": {"r²SCAN+rVV10": 0.22, "HSE06-D3(BJ)": 0.34, "rev-vdW-DF2": 0.23, "RPBE": -0.38, "ωB97M-V": 0.27}, "agreement": "The slab's 4 methods with dispersion agree on the sign, and span 0.12 eV, or 55% of r²SCAN+rVV10's value. RPBE, without dispersion, has the opposite sign to r²SCAN+rVV10.", "zero_point_term_to_add_eV": {"r²SCAN+rVV10": -0.02}}], "rate_constants": {"about": "log₁₀ of rates in s⁻¹ over one saddle at one site, by harmonic transition-state theory. Each takes its method's energies, and r²SCAN+rVV10's quantum vibrations of the atoms that the zero-point terms cover, with those under 50 cm⁻¹ raised to that. The spread is that of the methods with dispersion. It isn't the whole error, since tunnelling, other paths, anharmonic motion and the other atoms' entropy are left out. None is given where a barrier is too low for the theory, or from a molecule that the method binds by under 3kT. They haven't been checked against measurements, and aren't rates of growth or etching.", "tables": [{"of": "From the adsorbed complex over the saddle. The molecule can desorb instead, so this doesn't rank gases by how readily they react.", "rates": [{"celsius": 100, "log10_per_second": {"r²SCAN+rVV10": -2.0, "HSE06-D3(BJ)": -2.0, "rev-vdW-DF2": -1.8, "RPBE": null, "ωB97M-V": -1.0}, "spread_in_decades": 1.0}, {"celsius": 200, "log10_per_second": {"r²SCAN+rVV10": 1.1, "HSE06-D3(BJ)": 1.1, "rev-vdW-DF2": 1.2, "RPBE": null, "ωB97M-V": 1.9}, "spread_in_decades": 0.8}, {"celsius": 300, "log10_per_second": {"r²SCAN+rVV10": 3.1, "HSE06-D3(BJ)": 3.1, "rev-vdW-DF2": 3.2, "RPBE": null, "ωB97M-V": 3.7}, "spread_in_decades": 0.6}, {"celsius": 400, "log10_per_second": {"r²SCAN+rVV10": 4.5, "HSE06-D3(BJ)": 4.5, "rev-vdW-DF2": 4.6, "RPBE": null, "ωB97M-V": 5.0}, "spread_in_decades": 0.5}]}, {"of": "Backwards from the path's end over the saddle. The molecule can desorb instead, so this doesn't rank gases by how readily they react.", "rates": [{"celsius": 100, "log10_per_second": {"r²SCAN+rVV10": -1.4, "HSE06-D3(BJ)": -1.4, "rev-vdW-DF2": -0.8, "RPBE": null, "ωB97M-V": -2.5}, "spread_in_decades": 1.7}, {"celsius": 200, "log10_per_second": {"r²SCAN+rVV10": 1.4, "HSE06-D3(BJ)": 1.4, "rev-vdW-DF2": 1.8, "RPBE": null, "ωB97M-V": 0.5}, "spread_in_decades": 1.3}, {"celsius": 300, "log10_per_second": {"r²SCAN+rVV10": 3.2, "HSE06-D3(BJ)": 3.2, "rev-vdW-DF2": 3.6, "RPBE": null, "ωB97M-V": 2.5}, "spread_in_decades": 1.1}, {"celsius": 400, "log10_per_second": {"r²SCAN+rVV10": 4.5, "HSE06-D3(BJ)": 4.4, "rev-vdW-DF2": 4.8, "RPBE": null, "ωB97M-V": 3.9}, "spread_in_decades": 0.9}]}]}, "notes": ["A separate search over sites and conformers found no product of this equation alone that lies more than 0.05 eV below this path's."], "states": {"about": "All of these are r²SCAN+rVV10's, unless a key names another method. An atom's number is its place in the cell, and a bonded neighbour is any atom within about 1.3 times the sum of the covalent radii, which at a saddle can be a mere contact. Energies count from the surface before the step, with any arriving gas far away. An imaginary wavenumber is from DFT's curvature along a direction that the optimiser's model gave, so its size is a lower limit. A slab's gap and edges are those of the whole thin slab at its k-points, surface states and underside included, so they aren't the material's own. Where a molecule has no bound empty level, its LUMO is a state of its box. The dipole is the whole cell's, and is positive where its positive end is on top.", "in_order": [{"state": "the surface before the step", "is": "a minimum", "lengths_Å": {"Bi112–Cl113": 2.46}, "bonded_neighbours_Å": {"Bi112": "O98 2.05, Cl113 2.46, Cl114 2.53", "Cl113": "Bi112 2.46"}, "bader_charges_e": {"Bi112": 1.84, "Cl113": -0.57}, "gap_eV": {"r²SCAN+rVV10": 5.36, "HSE06-D3(BJ)": 6.1}, "band_edges_from_the_vacuum_eV": {"r²SCAN+rVV10": {"highest_filled": -7.83, "lowest_empty": -2.47}, "HSE06-D3(BJ)": {"highest_filled": -8.38, "lowest_empty": -2.28}}, "dipole_e_Å": -0.27}, {"state": "the arriving gas", "is": "a molecule of Si₃SbC₉H₂₇", "lengths_Å": {"Sb115–Si117": 2.58}, "bonded_neighbours_Å": {"Sb115": "Si117 2.58, Si143 2.58, Si130 2.58", "Si117": "C118 1.88, C116 1.88, C119 1.88, Sb115 2.58"}, "bader_charges_e": {"Sb115": -0.41, "Si117": 2.31}, "homo_lumo_gap_eV": {"r²SCAN+rVV10": 4.91, "HSE06-D3(BJ)": 4.94}}, {"state": "the adsorbed complex", "is": "a minimum off the path, the lowest that was found with the gas whole, which may lie at another site", "energy_eV": -1.29, "lengths_Å": {"Sb115–Si117": 2.59, "Sb115–Bi112": 3.0, "H123–O106": 2.42}, "bonded_neighbours_Å": {"O106": "H110 0.96, Si83 1.62", "Bi112": "O98 2.09, Cl114 2.66, Cl113 2.72, Sb115 3.00", "Sb115": "Si143 2.58, Si130 2.58, Si117 2.59, Bi112 3.00", "Si117": "C118 1.85, C116 1.86, C119 1.87, Sb115 2.59", "H123": "C118 1.09"}, "bader_charges_e": {"O106": -1.45, "Bi112": 1.59, "Sb115": -0.62, "Si117": 2.56, "H123": 0.05, "sum over the atoms from the gas": 0.51}, "gap_eV": {"r²SCAN+rVV10": 3.88, "HSE06-D3(BJ)": 4.48}, "dipole_e_Å": 0.98}, {"state": "the path's start", "is": "a minimum", "energy_eV": -1.14, "lengths_Å": {"Bi112–Sb115": 2.98, "Si117–Cl113": 3.62, "Sb115–Si117": 2.6, "Bi112–Cl113": 2.73}, "bonded_neighbours_Å": {"Bi112": "O98 2.05, Cl113 2.73, Cl114 2.75, Sb115 2.98", "Cl113": "Bi112 2.73", "Sb115": "Si130 2.58, Si143 2.60, Si117 2.60, Bi112 2.98", "Si117": "C116 1.87, C118 1.87, C119 1.88, Sb115 2.60"}, "bader_charges_e": {"Bi112": 1.56, "Cl113": -0.69, "Sb115": -0.56, "Si117": 2.47, "sum over the atoms from the gas": 0.59}, "gap_eV": {"r²SCAN+rVV10": 3.96, "HSE06-D3(BJ)": 4.53}, "dipole_e_Å": 1.14}, {"state": "the saddle", "is": "a saddle", "energy_eV": -0.21, "lengths_Å": {"Bi112–Sb115": 2.91, "Si117–Cl113": 2.47, "Sb115–Si117": 3.01, "Bi112–Cl113": 3.01}, "angles_deg": {"Si117–Sb115–Bi112": 102, "Cl113–Bi112–Sb115": 68, "Sb115–Si117–Cl113": 74, "Bi112–Cl113–Si117": 113}, "imaginary_wavenumber_per_cm": 109, "bonded_neighbours_Å": {"Bi112": "O98 2.06, Cl114 2.64, Cl113 3.01, Sb115 2.91", "Cl113": "Si117 2.47, Bi112 3.01", "Sb115": "Si130 2.58, Si143 2.59, Si117 3.01, Bi112 2.91", "Si117": "C118 1.86, C116 1.88, C119 1.89, Cl113 2.47, Sb115 3.01"}, "bader_charges_e": {"Bi112": 1.42, "Cl113": -0.72, "Sb115": -0.45, "Si117": 2.66}, "gap_eV": {"r²SCAN+rVV10": 3.46, "HSE06-D3(BJ)": 4.02}, "dipole_e_Å": 0.88}, {"state": "the path's end", "is": "a minimum", "energy_eV": -1.19, "lengths_Å": {"Bi112–Sb115": 2.9, "Si117–Cl113": 2.12, "Sb115–Si117": 4.56, "Bi112–Cl113": 4.56}, "bonded_neighbours_Å": {"Bi112": "O98 2.07, Cl114 2.58, Sb115 2.90", "Cl113": "Si117 2.12", "Sb115": "Si130 2.59, Si143 2.60, Bi112 2.90", "Si117": "C116 1.86, C118 1.86, C119 1.86, Cl113 2.12"}, "bader_charges_e": {"Bi112": 1.32, "Cl113": -0.81, "Sb115": -0.4, "Si117": 2.94}, "gap_eV": {"r²SCAN+rVV10": 2.92, "HSE06-D3(BJ)": 3.46}, "dipole_e_Å": 0.58}, {"state": "the surface after the step", "is": "a minimum", "lengths_Å": {"Bi112–Sb115": 2.92}, "bonded_neighbours_Å": {"Bi112": "O98 2.07, Cl114 2.56, Sb115 2.92", "Sb115": "Si130 2.58, Si143 2.59, Bi112 2.92"}, "bader_charges_e": {"Bi112": 1.37, "Sb115": -0.5}, "gap_eV": {"r²SCAN+rVV10": 3.49, "HSE06-D3(BJ)": 4.01}, "band_edges_from_the_vacuum_eV": {"r²SCAN+rVV10": {"highest_filled": -5.47, "lowest_empty": -1.99}, "HSE06-D3(BJ)": {"highest_filled": -5.79, "lowest_empty": -1.78}}, "dipole_e_Å": 0.42}, {"state": "the leaving gas", "is": "a molecule of SiC₃H₉Cl", "lengths_Å": {"Si117–Cl113": 2.08}, "bonded_neighbours_Å": {"Cl113": "Si117 2.08", "Si117": "C118 1.86, C119 1.86, C116 1.86, Cl113 2.08"}, "bader_charges_e": {"Cl113": -0.81, "Si117": 2.96}, "homo_lumo_gap_eV": {"r²SCAN+rVV10": 7.09, "HSE06-D3(BJ)": 7.35}}]}, "structures": {"about": "Positions in Å of the reacting groups and the atoms that hold them, with the vacuum along +z. The slab is periodic in its plane, so two bonded atoms may be printed a cell apart. The minima and saddles are r²SCAN+rVV10's.", "the path's start": "O98 1.10 11.00 14.00; Bi112 2.00 11.71 15.70; Cl113 3.80 9.67 15.95; Cl114 -0.20 13.25 16.23; Sb115 0.46 9.92 17.51; C116 3.11 7.89 19.00; Si117 1.59 7.62 17.95; C118 1.95 6.78 16.32; C119 0.35 6.60 18.92; H120 3.84 8.52 18.49; H121 3.58 6.92 19.19; H122 2.86 8.34 19.96; H123 1.20 6.02 16.10; H124 2.93 6.29 16.37; H125 1.98 7.47 15.48; H126 -0.53 6.37 18.32; H127 0.02 7.10 19.84; H128 0.81 5.65 19.20; C129 1.62 12.46 19.77; Si130 0.18 11.27 19.68; C131 0.20 10.08 21.13; C132 -1.44 12.19 19.62; H133 1.59 13.03 20.70; H134 2.58 11.95 19.73; H135 1.57 13.18 18.94; H136 -0.63 9.38 21.08; H137 1.13 9.51 21.19; H138 0.10 10.65 22.07; H139 -1.55 12.80 20.52; H140 -1.48 12.85 18.75; H141 -2.29 11.51 19.57; C142 -2.69 10.90 15.91; Si143 -1.87 9.34 16.52; C144 -1.37 8.09 15.25; C145 -2.89 8.58 17.90; H146 -2.12 11.35 15.10; H147 -3.68 10.63 15.54; H148 -2.79 11.63 16.71; H149 -2.26 7.65 14.80; H150 -0.79 8.56 14.46; H151 -0.78 7.30 15.69; H152 -3.83 8.24 17.46; H153 -3.14 9.31 18.67; H154 -2.41 7.73 18.36", "the saddle": "O98 1.08 10.98 14.00; Bi112 1.87 11.82 15.71; Cl113 3.93 9.69 16.20; Cl114 -0.32 13.23 16.15; Sb115 0.87 9.77 17.52; C116 4.82 7.27 17.66; Si117 3.02 7.68 17.31; C118 2.39 6.88 15.75; C119 2.18 6.99 18.86; H120 5.44 7.36 16.78; H121 4.87 6.23 18.02; H122 5.23 7.91 18.44; H123 1.68 6.08 15.98; H124 3.22 6.45 15.19; H125 1.88 7.59 15.10; H126 1.10 6.92 18.73; H127 2.38 7.61 19.74; H128 2.58 5.99 19.06; C129 1.91 12.68 19.39; Si130 0.68 11.28 19.59; C131 1.13 10.26 21.10; C132 -1.05 11.97 19.77; H133 1.97 13.27 20.31; H134 2.91 12.31 19.17; H135 1.60 13.36 18.60; H136 0.47 9.39 21.20; H137 2.15 9.90 21.04; H138 1.03 10.86 22.00; H139 -1.11 12.61 20.66; H140 -1.31 12.58 18.90; H141 -1.80 11.18 19.88; C142 -2.61 10.59 16.36; Si143 -1.54 9.13 16.79; C144 -1.23 8.03 15.33; C145 -2.28 8.16 18.21; H146 -2.22 11.12 15.49; H147 -3.60 10.21 16.11; H148 -2.70 11.31 17.18; H149 -2.18 7.63 14.97; H150 -0.77 8.60 14.51; H151 -0.57 7.20 15.58; H152 -3.26 7.79 17.91; H153 -2.41 8.77 19.11; H154 -1.66 7.30 18.48", "the path's end": "O98 1.11 11.05 13.96; Bi112 1.82 12.04 15.62; Cl113 5.15 9.10 16.63; Cl114 -0.40 13.27 16.10; Sb115 1.30 9.89 17.49; C116 6.36 6.14 16.44; Si117 4.82 7.03 16.96; C118 3.32 6.49 16.00; C119 4.52 6.91 18.79; H120 6.49 6.16 15.36; H121 6.29 5.09 16.74; H122 7.25 6.56 16.91; H123 3.10 5.45 16.26; H124 3.48 6.54 14.92; H125 2.45 7.10 16.25; H126 3.66 7.53 19.08; H127 5.39 7.24 19.36; H128 4.30 5.88 19.07; C129 2.00 13.08 19.14; Si130 0.93 11.56 19.43; C131 1.52 10.70 20.98; C132 -0.85 12.09 19.67; H133 1.99 13.72 20.03; H134 3.04 12.81 18.95; H135 1.63 13.69 18.31; H136 0.95 9.79 21.17; H137 2.57 10.41 20.90; H138 1.41 11.35 21.86; H139 -0.93 12.75 20.54; H140 -1.22 12.64 18.80; H141 -1.51 11.24 19.84; C142 -2.40 10.51 16.50; Si143 -1.12 9.19 16.83; C144 -0.89 8.15 15.31; C145 -1.69 8.13 18.28; H146 -2.16 11.08 15.60; H147 -3.35 9.99 16.31; H148 -2.54 11.20 17.33; H149 -1.85 7.71 15.02; H150 -0.53 8.75 14.48; H151 -0.18 7.33 15.48; H152 -2.65 7.67 18.03; H153 -1.82 8.71 19.19; H154 -0.98 7.33 18.49"}, "run_times": ["search for the lowest product with the learned potential PET-MAD and D3(BJ), 2 runs (116 to 154 atoms): 543 to 788 s each on 16 vCPUs (AMD EPYC).", "first guesses at the step's saddles with the learned potential PET-MAD and D3(BJ), 2 runs (116 to 154 atoms): 253 to 493 s each on 16 vCPUs (AMD EPYC, Intel Xeon).", "relaxations with a learned potential, and not DFT, 3 runs (114 to 154 atoms): 25 to 71 s each on one shared H100.", "checks of the proposed structures with the learned potential PET-MAD and D3(BJ), 3 runs (116 to 154 atoms): 39 to 654 s each on 8 vCPUs (AMD EPYC, Intel Xeon).", "r²SCAN+rVV10 relaxation in our DFT code, with the learned potential PET-MAD choosing the steps, 17 runs (112 to 154 atoms): 32 to 338 s each on 16 vCPUs (AMD EPYC, Intel Xeon, Intel Xeon Platinum 8488C).", "r²SCAN+rVV10 single point in our DFT code, with a search for lower electronic states, 20 runs (112 to 154 atoms): 43 to 528 s each on 16 vCPUs (AMD EPYC, AMD EPYC 9755, Intel Xeon, Intel Xeon 6975P-C, Intel Xeon Platinum 8488C).", "r²SCAN+rVV10 relaxation of a molecule in our DFT code, with the learned potential PET-MAD choosing the steps, 2 runs (4 to 14 atoms): 26 to 59 s each on 8 vCPUs (AMD EPYC, Intel Xeon).", "r²SCAN+rVV10 single point of a molecule in our DFT code, with a search for lower electronic states, 2 runs (4 to 14 atoms): 47 to 48 s each on 8 vCPUs (AMD EPYC 9755, Intel Xeon).", "search for the step's paths with the learned potential PET-MAD and D3(BJ) (154 atoms): 15,042 s on 16 vCPUs (AMD EPYC).", "searches for saddles and their ends with a learned potential, and not DFT, 3 runs (154 atoms): 32 to 235 s each on one shared H100.", "turning groups about their bonds, with no energies: 4 s on 4 vCPUs (Intel Xeon).", "r²SCAN+rVV10 relaxation of a molecule in our DFT code, with the learned potential PET-MAD choosing the steps (40 atoms): 32 s on 16 vCPUs (AMD EPYC).", "r²SCAN+rVV10 single point of a molecule in our DFT code, with a search for lower electronic states (40 atoms): 91 s on 16 vCPUs (Intel Xeon).", "r²SCAN+rVV10 search for saddles and their ends in our DFT code, with the learned potential PET-MAD choosing the steps (154 atoms): 3,745 s on 16 vCPUs (Intel Xeon).", "rev-vdW-DF2 single point of a molecule in our DFT code, with a search for lower electronic states (40 atoms): 25 s on 16 vCPUs (AMD EPYC).", "RPBE single point of a molecule in our DFT code, with a search for lower electronic states (40 atoms): 51 s on 16 vCPUs (Intel Xeon).", "HSE06-D3(BJ) single point of a molecule in our DFT code, with a search for lower electronic states (40 atoms): 102 s on 16 vCPUs (AMD EPYC).", "ωB97M-V single point of a molecule in our DFT code, with a search for lower electronic states (40 atoms): 185 s on 16 vCPUs (AMD EPYC).", "rev-vdW-DF2 single point of a molecule in our DFT code, with a search for lower electronic states (14 atoms): 39 s on 8 vCPUs (Intel Xeon).", "RPBE single point of a molecule in our DFT code, with a search for lower electronic states (14 atoms): 23 s on 8 vCPUs (Intel Xeon).", "HSE06-D3(BJ) single point of a molecule in our DFT code, with a search for lower electronic states (14 atoms): 51 s on 8 vCPUs (Intel Xeon).", "ωB97M-V single point of a molecule in our DFT code, with a search for lower electronic states (14 atoms): 123 s on 8 vCPUs (Intel Xeon).", "rev-vdW-DF2 single point in our DFT code, with a search for lower electronic states (114 atoms): 98 s on 16 vCPUs (Intel Xeon).", "RPBE single point in our DFT code, with a search for lower electronic states (114 atoms): 59 s on 16 vCPUs (Intel Xeon Platinum 8488C).", "HSE06-D3(BJ) single point in our DFT code, with a search for lower electronic states (114 atoms): 23 s on one H100.", "ωB97M-V single point in our DFT code, with a search for lower electronic states (114 atoms): 34 s on one H100.", "rev-vdW-DF2 single points on 5 structures in our DFT code, with a search for lower electronic states (154 atoms): 664 s on 16 vCPUs (AMD EPYC 9755).", "RPBE single points on 5 structures in our DFT code, with a search for lower electronic states (154 atoms): 365 s on 16 vCPUs (AMD EPYC 9755).", "HSE06-D3(BJ) single points on 5 structures in our DFT code, with a search for lower electronic states (154 atoms): 79 s on one H100.", "ωB97M-V single points on 5 structures in our DFT code, with a search for lower electronic states (154 atoms): 172 s on one H100.", "r²SCAN+rVV10 force constants by finite differences in our DFT code, 7 runs (40 to 154 atoms): 686 to 6,621 s each on 16 vCPUs (AMD EPYC, AMD EPYC 9755, Intel Xeon).", "r²SCAN+rVV10 force constants by finite differences in our DFT code (14 atoms): 661 s on 8 vCPUs (Intel Xeon).", "search for paths from the adsorbed complex with the learned potential PET-MAD and D3(BJ) (154 atoms): 3,541 s on 8 vCPUs (AMD EPYC 9755).", "r²SCAN+rVV10 search for a saddle in our DFT code, with the learned potential PET-MAD choosing the steps, 2 runs (154 atoms): 349 to 397 s each on 16 vCPUs (AMD EPYC 9755)."]}